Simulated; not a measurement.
{"formula": "Hg2Cd2ZnSe5", "space_group": "I-4m2", "property": "Seebeck coefficient against doping and temperature", "of": {"carriers": "electrons"}, "method": {"name": "Boltzmann equation at a constant relaxation time, on HSE06's bands with spin–orbit coupling, as our own script fitted them to its levels and r²SCAN's", "program": "The DFT code and BoltzTraP2 26.3.1", "known_error": "In our tests on 16 doped crystals with gaps under 1 eV in r²SCAN, it missed 66 measured coefficients by 20 μV/K in the median, and nine in ten by under 70. Our checks add no k-points between the lines that a note describes, so a value can occasionally be off by several times what they show, above all where many bands cross near an edge, as in a supercell."}, "notes": ["Each mass is that of one parabolic band with as many electrons and the same conductivity or Seebeck coefficient. Those are of the electrons alone, and count the undoped crystal's own among them.", "The values without an axis are for grains of all orientations side by side.", "While one sign of carrier conducts, the coefficient depends on how the relaxation time changes with energy, and not on its length. The second set of values has scattering in proportion to the density of states, which in doped crystals missed measurements by more, nearly always falling short, and sometimes had the wrong sign.", "The highest power factor is sought among the dopings of 10¹⁷ to 10²¹ per cm³ that give the coefficient the carriers' own sign, and leave the Fermi level within 0.5 eV of the gap.", "Doping only moves the Fermi level in the static crystal's bands, which is crude at 10²¹ per cm³. Phonon drag and polarons are left out, and whether the crystal can be so doped or so heated isn't calculated."], "caution": "Some of these results are doubtful; see the notes after them.", "values": {"net_doping_per_cm3": [1e+18, 1e+19, 1e+20, 1e+21], "seebeck_coefficient_microvolt_per_K": {"300 K": [-172, -55, null, null], "600 K": [-262, -106, null, null], "900 K": [-310, -149, null, null]}, "seebeck_coefficient_with_scattering_by_density_of_states_microvolt_per_K": {"300 K": [-121, -21, null, null], "600 K": [-199, -51, null, null], "900 K": [-246, -82, null, null]}, "seebeck_coefficient_by_axis_microvolt_per_K": {"a": {"300 K": [-172, -54, null, null], "600 K": [-262, -106, null, null], "900 K": [-308, -149, null, null]}, "c": {"300 K": [-172, -55, null, null], "600 K": [-262, -106, null, null], "900 K": [-314, -148, null, null]}}, "conductivity_over_relaxation_time_1e18_per_ohm_m_s": {"300 K": [0.33, 2.6, null, null], "600 K": [0.29, 2.5, null, null], "900 K": [0.28, 2.3, null, null]}, "conductivity_over_relaxation_time_by_axis_1e18_per_ohm_m_s": {"a": {"300 K": [0.35, 2.7, null, null], "600 K": [0.31, 2.6, null, null], "900 K": [0.29, 2.4, null, null]}, "c": {"300 K": [0.31, 2.4, null, null], "600 K": [0.27, 2.3, null, null], "900 K": [0.26, 2.1, null, null]}}, "undoped_seebeck_coefficient_microvolt_per_K": {"600 K": -479, "900 K": -321}, "undoped_seebeck_coefficient_with_scattering_by_density_of_states_microvolt_per_K": {"600 K": -560, "900 K": -363}, "undoped_seebeck_coefficient_by_axis_microvolt_per_K": {"a": {"600 K": -444, "900 K": -290}, "c": {"600 K": -562, "900 K": -397}}, "undoped_conductivity_over_relaxation_time_1e18_per_ohm_m_s": {"600 K": 0.0044, "900 K": 0.074}, "undoped_conductivity_over_relaxation_time_by_axis_1e18_per_ohm_m_s": {"a": {"600 K": 0.0047, "900 K": 0.079}, "c": {"600 K": 0.0039, "900 K": 0.064}}, "undoped_carriers_of_each_sign_per_cm3": {"600 K": 1.3e+16, "900 K": 2.5e+17}, "fermi_level_above_the_conduction_band_bottom_eV": {"300 K": [0.03, 0.19, null, null], "600 K": [-0.02, 0.17, null, null], "900 K": [-0.08, 0.14, null, null]}, "conductivity_mass_in_electron_masses": {"300 K": [0.085, 0.11, null, null], "600 K": [0.096, 0.11, null, null], "900 K": [0.11, 0.12, null, null]}, "seebeck_mass_in_electron_masses": {"300 K": [0.075, 0.086, null, null], "600 K": [0.081, 0.089, null, null], "900 K": [0.087, 0.094, null, null]}, "highest_power_factor_over_relaxation_time_1e10_W_per_m_K2_s": {"300 K": 1.0, "600 K": 2.8, "900 K": 5.1}, "doping_at_that_power_factor_per_cm3": {"300 K": 2e+18, "600 K": 6e+18, "900 K": 1e+19}, "seebeck_coefficient_at_that_power_factor_microvolt_per_K": {"300 K": -134, "600 K": -133, "900 K": -135}, "gap_of_these_bands_eV": 0.68}, "structure": {"cell": {"a": 4.239, "c": 30.427}, "sites": [["Hg", "4e", 0, 0, 0.1977], ["Cd", "4e", 0, 0, 0.406], ["Zn", "2a", 0, 0, 0], ["Se", "2c", 0, 0.5, 0.25], ["Se", "4f", 0, 0.5, 0.0424], ["Se", "4f", 0, 0.5, 0.6452]], "relaxed_in": "r²SCAN+rVV10", "starting_structure": "a calculated one, made by putting other elements into a structure from the Materials Project or the Crystallography Open Database and relaxing it with the learned potential PET-OMat"}, "ground_state": {"method": "r²SCAN+rVV10", "program": "dft", "energy_above_hull_meV_per_atom": 23, "magnetic_order": "none"}, "notes_on_the_results": {"notes": ["The bands are r²SCAN's, corrected by a fit to HSE06's own levels at 36 k-points. Near the edges the fit misses a point that is left out of it by about 5 meV, on average.", "The bands have a gap of 0.68 eV, against a gap of 0.23 eV in r²SCAN with spin–orbit coupling.", "The sums count the calculated bands' states within 1.2 eV of the band edges, with BoltzTraP2's limit on the Fermi function's argument (fd._FD_XMAX) set to 60. For the second set, our script finds the mean squared velocity at each energy in bins of 0.005 meV, on up to eight randomly shifted k-meshes.", "BoltzTraP2 interpolated the bands from 185 k-points that symmetry leaves distinct, and misses further points near the edges by about 1 meV. The crystal's lattice planes lie up to 15.2 Å apart, so each k-point near a band edge was put on a line of 12 across the zone, at right angles to those planes. As a check, the sums were repeated with lines of half as many, and with a Fourier series that is smoother from one line to the next, each time with other random shifts. That changes the given tables of Seebeck coefficients and conductivities by 1% or less, with a coefficient's size taken as at least 86 μV/K and at most 500.", "The undoped crystal's own electrons and holes change the coefficient by 10 μV/K or more up to 10¹⁸ per cm³ at 900 K, and the second set's often at heavier doping and lower temperature too. Those values hang on the gap, and on giving electrons and holes the same relaxation time.", "The undoped values hang on the gap, and the coefficient above all on the assumption that electrons and holes have the same relaxation time. At 600 K they hold only for a perfect crystal, since a real one's defects can outnumber so few carriers. At 300 K so few carriers cross the gap that they aren't given.", "A null Seebeck coefficient at one doping is where the Fermi level would lie over 0.5 eV beyond the gap, which wasn't calculated.", "The remaining notes are on the crystal's structure and ground state.", "In r²SCAN+rVV10, a gap as narrow as this crystal's is often half the real one, or less."]}, "run_times": {"this_property": ["r²SCAN single point, 2 runs (10 atoms): 13 s (49 k-points) and 24 s (243 k-points) on 4 vCPUs (AMD EPYC).", "r²SCAN single point with band energies, 3 runs (10 atoms, 81 k-points): from 18 s (bands at 3 k-points) to 37 s (bands at 60 k-points) on 4 vCPUs (AMD EPYC), summing to 73 s.", "r²SCAN+SOC single point with band energies, 7 runs (10 atoms, 81 k-points): from 22 s (bands at 6 k-points) to 87 s (bands at 56 k-points) on 16 vCPUs, summing to 5.7 min.", "Gaussian-process model of a hybrid's correction to the bands, 3 runs: 1 s each on 4 vCPUs (Intel Xeon), summing to 3 s.", "HSE06+SOC single point with band energies, 4 runs (10 atoms, 25 k-points, light settings): from 2.1 min (bands at 6 k-points) to 2.9 min (bands at 9 k-points) on 32 vCPUs (AMD EPYC), summing to 9.8 min.", "BoltzTraP2, band interpolation and Boltzmann transport, 3 runs (10 atoms, 14 bands): from 26 s (185 irreducible k-points) to 35 s (112 irreducible k-points) on 4 vCPUs (AMD EPYC), summing to 95 s.", "Together these used 7.0 vCPU-hours."]}}